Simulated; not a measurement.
{"series": "Ions by the loss of H from MH2(NHtBu), in the gas", "what_changes": "the central atom, M", "about": "These values are gathered from the members' own records, and the series may have further members that aren't given here. A pair of members is compared in the methods that have both. The methods disagree on it if two put it in opposite orders, each by more than any stated margin, and it's otherwise too close to tell if one is within that margin. Signs are counted likewise. A percentage is null where the mean size is within the margin. Agreement between methods doesn't show that they're right.", "quantities": [{"quantity": "the threshold at 0 K of dissociative attachment, with the electron on what is lost, in eV", "methods_and_checks": ["A threshold is the least energy that an electron has to bring for the parts at rest, with no barrier or resonance calculated, and a negative one means that the step gives out energy. Single points in PySCF, in a triple-zeta basis with diffuse functions (quadruple zeta for CCSD(T)), on ωB97X-D3(BJ) structures, with a shared spin–orbit shift and, unless the value is vertical, zero-point energy. A member may never have been made. Each ion has the lowest form that any start reached. Other isomers weren't searched for, and may lie lower. Thresholds of attachment aren't checked against measurements."], "members": [{"member": "e⁻ + BH2(NHtBu) → BH(NHtBu) + H⁻", "ωB97M-V": 3.77, "PBE0-D3(BJ)": 3.71, "r²SCAN-D4": 3.57, "B2GP-PLYP-D3(BJ)": 3.9, "CCSD(T)": 3.76}, {"member": "e⁻ + AlH2(NHtBu) → AlH(NHtBu) + H⁻", "ωB97M-V": 2.95, "PBE0-D3(BJ)": 2.82, "r²SCAN-D4": 2.76, "B2GP-PLYP-D3(BJ)": 3.04, "CCSD(T)": 2.92}, {"member": "e⁻ + GaH2(NHtBu) → GaH(NHtBu) + H⁻", "ωB97M-V": 2.7, "PBE0-D3(BJ)": 2.73, "r²SCAN-D4": 2.66, "B2GP-PLYP-D3(BJ)": 2.88, "CCSD(T)": 2.77}, {"member": "e⁻ + InH2(NHtBu) → InH(NHtBu) + H⁻", "ωB97M-V": 2.32, "PBE0-D3(BJ)": 2.33, "r²SCAN-D4": 2.24, "B2GP-PLYP-D3(BJ)": 2.44, "CCSD(T)": 2.34}, {"member": "e⁻ + SiH2(NHtBu) → SiH(NHtBu) + H⁻", "ωB97M-V": 1.26, "PBE0-D3(BJ)": 1.62, "r²SCAN-D4": 1.67, "B2GP-PLYP-D3(BJ)": 1.62, "CCSD(T)": 1.38}, {"member": "e⁻ + PH2(NHtBu) → PH(NHtBu) + H⁻", "ωB97M-V": 2.42, "PBE0-D3(BJ)": 2.45, "r²SCAN-D4": 2.35, "B2GP-PLYP-D3(BJ)": 2.57, "CCSD(T)": 2.46}, {"member": "e⁻ + AsH2(NHtBu) → AsH(NHtBu) + H⁻", "ωB97M-V": 2.07, "PBE0-D3(BJ)": 2.15, "r²SCAN-D4": 2.05, "B2GP-PLYP-D3(BJ)": 2.24, "CCSD(T)": 2.14}, {"member": "e⁻ + SbH2(NHtBu) → SbH(NHtBu) + H⁻", "ωB97M-V": 1.88, "PBE0-D3(BJ)": 1.97, "r²SCAN-D4": 1.87, "B2GP-PLYP-D3(BJ)": 2.05, "CCSD(T)": 1.95}], "agreement": {"margin": 0.05, "all methods": {"on_each_member's_sign": {"agree": 8, "disagree": 0}, "on_each_pair's_order": {"agree": 28, "disagree": 0}}, "PBE0-D3(BJ) against ωB97M-V": {"on_each_member's_sign": {"agree": 8, "disagree": 0}, "on_each_pair's_order": {"agree": 28, "disagree": 0}, "mean_difference": 0.0513, "mean_absolute_difference_as_percent_of_the_mean_size": 4.1, "mean_absolute_difference_in_changes_between_members_as_percent_of_their_mean_size": 17.6}, "r²SCAN-D4 against ωB97M-V": {"on_each_member's_sign": {"agree": 8, "disagree": 0}, "on_each_pair's_order": {"agree": 28, "disagree": 0}, "mean_difference": -0.025, "mean_absolute_difference_as_percent_of_the_mean_size": 5.3, "mean_absolute_difference_in_changes_between_members_as_percent_of_their_mean_size": 21.6}, "B2GP-PLYP-D3(BJ) against ωB97M-V": {"on_each_member's_sign": {"agree": 8, "disagree": 0}, "on_each_pair's_order": {"agree": 28, "disagree": 0}, "mean_difference": 0.171, "mean_absolute_difference_as_percent_of_the_mean_size": 7.1, "mean_absolute_difference_in_changes_between_members_as_percent_of_their_mean_size": 9.4}, "CCSD(T) against ωB97M-V": {"on_each_member's_sign": {"agree": 8, "disagree": 0}, "on_each_pair's_order": {"agree": 28, "disagree": 0}, "mean_difference": 0.0437, "mean_absolute_difference_as_percent_of_the_mean_size": 2.2, "mean_absolute_difference_in_changes_between_members_as_percent_of_their_mean_size": 6.5}}}, {"quantity": "the threshold at 0 K of dissociative ionisation, in eV", "methods_and_checks": ["A threshold is the least energy that an electron has to bring for the parts at rest, with no barrier or resonance calculated, and a negative one means that the step gives out energy. Single points in PySCF, in a triple-zeta basis with diffuse functions (quadruple zeta for CCSD(T)), on ωB97X-D3(BJ) structures, with a shared spin–orbit shift and, unless the value is vertical, zero-point energy. A member may never have been made. Each ion has the lowest form that any start reached. Other isomers weren't searched for, and may lie lower. The check that follows covers only the members that are marked as within it. On 16 measured thresholds of dissociative ionisation (of halomethanes, three hydrides and three carbonyls), ωB97M-V is off by a mean of 0.25 eV (2.1%), which passes the limit of 3% that was set beforehand, as do its trends."], "members": [{"member": "e⁻ + BH2(NHtBu) → BH(NHtBu)⁺ + H + 2 e⁻", "ωB97M-V": 10.61, "PBE0-D3(BJ)": 10.6, "r²SCAN-D4": 10.61, "B2GP-PLYP-D3(BJ)": 10.58, "CCSD(T)": 10.72}, {"member": "e⁻ + AlH2(NHtBu) → AlH(NHtBu)⁺ + H + 2 e⁻", "ωB97M-V": 9.75, "PBE0-D3(BJ)": 9.64, "r²SCAN-D4": 9.73, "B2GP-PLYP-D3(BJ)": 9.74, "CCSD(T)": 9.87}, {"member": "e⁻ + InH2(NHtBu) → InH(NHtBu)⁺ + H + 2 e⁻", "ωB97M-V": 9.26, "PBE0-D3(BJ)": 9.1, "r²SCAN-D4": 9.18, "B2GP-PLYP-D3(BJ)": 9.12, "CCSD(T)": 9.28}, {"member": "e⁻ + SiH2(NHtBu) → SiH(NHtBu)⁺ + H + 2 e⁻", "ωB97M-V": 9.99, "PBE0-D3(BJ)": 9.97, "r²SCAN-D4": 10.01, "B2GP-PLYP-D3(BJ)": 9.94, "CCSD(T)": 10.09}, {"member": "e⁻ + PH2(NHtBu) → PH(NHtBu)⁺ + H + 2 e⁻", "ωB97M-V": 9.76, "PBE0-D3(BJ)": 9.76, "r²SCAN-D4": 9.76, "B2GP-PLYP-D3(BJ)": 9.67, "CCSD(T)": 9.78}, {"member": "e⁻ + AsH2(NHtBu) → AsH(NHtBu)⁺ + H + 2 e⁻", "ωB97M-V": 9.55, "PBE0-D3(BJ)": 9.49, "r²SCAN-D4": 9.5, "B2GP-PLYP-D3(BJ)": 9.4, "CCSD(T)": 9.53}, {"member": "e⁻ + SbH2(NHtBu) → SbH(NHtBu)⁺ + H + 2 e⁻", "ωB97M-V": 9.38, "PBE0-D3(BJ)": 9.26, "r²SCAN-D4": 9.26, "B2GP-PLYP-D3(BJ)": 9.16, "CCSD(T)": 9.3}], "agreement": {"margin": 0.05, "all methods": {"on_each_member's_sign": {"agree": 7, "disagree": 0}, "on_each_pair's_order": {"agree": 19, "disagree": 1, "too_close_to_tell": 1}}, "PBE0-D3(BJ) against ωB97M-V": {"on_each_member's_sign": {"agree": 7, "disagree": 0}, "on_each_pair's_order": {"agree": 20, "disagree": 0, "too_close_to_tell": 1}, "mean_difference": -0.0686, "mean_absolute_difference_as_percent_of_the_mean_size": 0.7, "mean_absolute_difference_in_changes_between_members_as_percent_of_their_mean_size": 14.4}, "r²SCAN-D4 against ωB97M-V": {"on_each_member's_sign": {"agree": 7, "disagree": 0}, "on_each_pair's_order": {"agree": 20, "disagree": 0, "too_close_to_tell": 1}, "mean_difference": -0.0357, "mean_absolute_difference_as_percent_of_the_mean_size": 0.4, "mean_absolute_difference_in_changes_between_members_as_percent_of_their_mean_size": 11.5}, "B2GP-PLYP-D3(BJ) against ωB97M-V": {"on_each_member's_sign": {"agree": 7, "disagree": 0}, "on_each_pair's_order": {"agree": 19, "disagree": 0, "too_close_to_tell": 2}, "mean_difference": -0.0986, "mean_absolute_difference_as_percent_of_the_mean_size": 1.0, "mean_absolute_difference_in_changes_between_members_as_percent_of_their_mean_size": 17.5}, "CCSD(T) against ωB97M-V": {"on_each_member's_sign": {"agree": 7, "disagree": 0}, "on_each_pair's_order": {"agree": 19, "disagree": 0, "too_close_to_tell": 2}, "mean_difference": 0.0386, "mean_absolute_difference_as_percent_of_the_mean_size": 0.7, "mean_absolute_difference_in_changes_between_members_as_percent_of_their_mean_size": 17.2}}}, {"quantity": "the threshold at 0 K of dissociative attachment, with the electron on what remains, in eV", "methods_and_checks": ["A threshold is the least energy that an electron has to bring for the parts at rest, with no barrier or resonance calculated, and a negative one means that the step gives out energy. Single points in PySCF, in a triple-zeta basis with diffuse functions (quadruple zeta for CCSD(T)), on ωB97X-D3(BJ) structures, with a shared spin–orbit shift and, unless the value is vertical, zero-point energy. A member may never have been made. Each ion has the lowest form that any start reached. Other isomers weren't searched for, and may lie lower. Thresholds of attachment aren't checked against measurements."], "members": [{"member": "e⁻ + BH2(NHtBu) → BH(NHtBu)⁻ + H", "ωB97M-V": 4.55, "PBE0-D3(BJ)": 4.48, "r²SCAN-D4": 4.46, "B2GP-PLYP-D3(BJ)": 4.6, "CCSD(T)": 4.5}, {"member": "e⁻ + AlH2(NHtBu) → AlH(NHtBu)⁻ + H", "ωB97M-V": 2.61, "PBE0-D3(BJ)": 2.48, "r²SCAN-D4": 2.57, "B2GP-PLYP-D3(BJ)": 2.63, "CCSD(T)": 2.55}, {"member": "e⁻ + InH2(NHtBu) → InH(NHtBu)⁻ + H", "ωB97M-V": 1.47, "PBE0-D3(BJ)": 1.39, "r²SCAN-D4": 1.38, "B2GP-PLYP-D3(BJ)": 1.38, "CCSD(T)": 1.4}, {"member": "e⁻ + SiH2(NHtBu) → SiH(NHtBu)⁻ + H", "ωB97M-V": 2.11, "PBE0-D3(BJ)": 2.1, "r²SCAN-D4": 2.14, "B2GP-PLYP-D3(BJ)": 2.19, "CCSD(T)": 2.11}, {"member": "e⁻ + PH2(NHtBu) → PH(NHtBu)⁻ + H", "ωB97M-V": 2.48, "PBE0-D3(BJ)": 2.44, "r²SCAN-D4": 2.43, "B2GP-PLYP-D3(BJ)": 2.48, "CCSD(T)": 2.44}, {"member": "e⁻ + AsH2(NHtBu) → AsH(NHtBu)⁻ + H", "ωB97M-V": 1.95, "PBE0-D3(BJ)": 1.93, "r²SCAN-D4": 1.93, "B2GP-PLYP-D3(BJ)": 1.95, "CCSD(T)": 1.92}, {"member": "e⁻ + SbH2(NHtBu) → SbH(NHtBu)⁻ + H", "ωB97M-V": 1.52, "PBE0-D3(BJ)": 1.49, "r²SCAN-D4": 1.52, "B2GP-PLYP-D3(BJ)": 1.52, "CCSD(T)": 1.5}], "agreement": {"margin": 0.05, "all methods": {"on_each_member's_sign": {"agree": 7, "disagree": 0}, "on_each_pair's_order": {"agree": 19, "disagree": 0, "too_close_to_tell": 2}}, "PBE0-D3(BJ) against ωB97M-V": {"on_each_member's_sign": {"agree": 7, "disagree": 0}, "on_each_pair's_order": {"agree": 19, "disagree": 0, "too_close_to_tell": 2}, "mean_difference": -0.0543, "mean_absolute_difference_as_percent_of_the_mean_size": 2.3, "mean_absolute_difference_in_changes_between_members_as_percent_of_their_mean_size": 4.4}, "r²SCAN-D4 against ωB97M-V": {"on_each_member's_sign": {"agree": 7, "disagree": 0}, "on_each_pair's_order": {"agree": 20, "disagree": 0, "too_close_to_tell": 1}, "mean_difference": -0.0371, "mean_absolute_difference_as_percent_of_the_mean_size": 1.9, "mean_absolute_difference_in_changes_between_members_as_percent_of_their_mean_size": 4.8}, "B2GP-PLYP-D3(BJ) against ωB97M-V": {"on_each_member's_sign": {"agree": 7, "disagree": 0}, "on_each_pair's_order": {"agree": 20, "disagree": 0, "too_close_to_tell": 1}, "mean_difference": 0.00857, "mean_absolute_difference_as_percent_of_the_mean_size": 1.4, "mean_absolute_difference_in_changes_between_members_as_percent_of_their_mean_size": 5.3}, "CCSD(T) against ωB97M-V": {"on_each_member's_sign": {"agree": 7, "disagree": 0}, "on_each_pair's_order": {"agree": 20, "disagree": 0, "too_close_to_tell": 1}, "mean_difference": -0.0386, "mean_absolute_difference_as_percent_of_the_mean_size": 1.6, "mean_absolute_difference_in_changes_between_members_as_percent_of_their_mean_size": 2.6}}}]}